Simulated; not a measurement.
{"formula": "Cu2ZnSiSe4", "space_group": "I-4", "property": "refractive index and optical absorption", "method": {"name": "r²SCAN by independent particles, moved to HSE06's gap, without excitons, local fields, phonons or spin–orbit coupling", "program": "dft", "known_error": "In our tests on 54 crystals with direct gaps over 1.2 eV, it missed the refractive index measured below the gap by 3% on average, while Abbe numbers were about a quarter too high, and absorption near the edge was often only half the measured."}, "notes": ["The onsets share the error of HSE06's gap. In our tests on 80 compounds of Cu or Ag, HSE06 missed the measured gap by 0.35 eV on average, and was usually too narrow.", "The remaining notes are on the crystal's structure and ground state.", "r²SCAN puts Cu's and Ag's filled d levels too high, so such a compound's gap is typically 0.6 to 1.1 eV too narrow, and can close."], "caution": "Some of these results are doubtful; see the notes after them.", "structure": {"cell": {"a": 5.56, "c": 10.938}, "sites": [["Cu", "2a", 0, 0, 0], ["Cu", "2c", 0, 0.5, 0.25], ["Zn", "2b", 0, 0, 0.5], ["Si", "2d", 0, 0.5, 0.75], ["Se", "8g", 0.2368, 0.2553, 0.8709]], "relaxed_in": "r²SCAN", "starting_structure": "a calculated one from the Materials Project"}, "values": {"refractive_index_at_long_wavelengths": 2.73, "electronic_permittivity": 7.43, "refractive_index_at_589_nm": 3.09, "refractive_index_at_589_nm_by_polarisation": {"across c": 3.1, "along c": 3.06}, "birefringence_at_long_wavelengths": 0.012, "birefringence_at_589_nm": 0.036, "abbe_number": null, "onset_of_direct_absorption_at_1_per_μm_eV": 2.01, "onset_above_band_gap_eV": 0.08, "onset_of_direct_absorption_at_10_per_μm_eV": 2.86, "direct_absorption_at_589_nm_per_μm": 2.4, "efficiency_of_an_ideal_solar_cell_0.5_μm_thick_by_direct_absorption_percent": 21.7}, "ground_state": {"method": "r²SCAN", "program": "dft", "energy_above_hull_meV_per_atom": 0, "magnetic_order": "none"}, "notes_on_the_results": {"notes": ["Every transition is moved up by 0.81 eV, which makes the least direct gap 1.93 eV, as in HSE06. That is also its band gap.", "The transition across r²SCAN's least direct gap, at Γ, is allowed: its Kane energy 2|p|²/m is 1.96 eV, as a mean over polarisations (0.00 across c and 5.9 along c). Another strong transition lies only 0.08 eV higher, and isn't counted.", "The polarisations' onsets lie close together: their spread, from where one reaches 1 per μm to where all do, is 0.08 eV.", "Up to 9 eV, the mean ε₂, smoothed, has peaks of 5.8 at 3.2 eV, 8.6 at 4.8 eV and 10 at 6.8 eV.", "Light of 589 nm lies above the direct gap, so the index there is the real part of a complex one, which we haven't tested and which can change fast with the wavelength. The mean index rises by 0.1996 from 656 to 486 nm, for an Abbe number of 10.5, which doesn't count, since the crystal absorbs at or near those wavelengths.", "Sunlight (AM1.5G) offers 16.2 mA/cm² above the band gap of 1.93 eV, of which a film 500 nm thick on a mirror, with no reflection at its front, absorbs 14.5. With only the radiative loss of a perfect absorber with that gap, a film's efficiency would be 21.7%."]}, "run_times": {"this_property": ["HSE06 single point with band energies (8 atoms, 5×5×5 k-mesh, bands at 3 k-points): 42 s on 16 vCPUs (AMD EPYC).", "r²SCAN single point with independent-particle optics, 2 runs (8 atoms, 5×5×5 k-mesh): 19 s (1 k-point for the optics, 12 empty bands) and 2.4 min (33 empty bands) on 4 vCPUs (AMD EPYC).", "Together these used 22 vCPU-minutes."]}}